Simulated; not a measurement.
{"formula": "Pb2TeI2", "space_group": "P-3m1", "property": "electric field gradients and quadrupole couplings", "method": {"name": "r²SCAN+rVV10", "program": "dft", "known_error": "In our tests on 74 crystals, 83 quadrupole couplings of various elements lay typically 10% from the measured ones, and within 25% four times in five, though small ones can be far off."}, "notes": ["The gradients are for atoms at rest. Vzz is the tensor's principal value of largest size. A coupling is the size of eQVzz/h, for the isotope's tabulated quadrupole moment Q (Stone, IAEA, INDC(NDS)-0833, 2021).", "Spin–orbit coupling is left out, which can move the gradients at and beside Pb, Te and I. In our tests it moved some heavy elements' by next to nothing, and Bi's in Bi₂Se₃ by over half.", "We haven't compared a gradient at Pb with measurement, so the known error doesn't cover it.", "The remaining notes are on the crystal's structure and ground state.", "Without spin–orbit coupling, the gap in r²SCAN+rVV10 of a compound of Pb, Bi or Po can be far wider than the real one, as it is in PbTe and Bi₂Te₃.", "With spin–orbit coupling a gap in r²SCAN+rVV10 is usually too narrow, so it needn't be nearer the real one than the gap without."], "caution": "The crystal's structure or ground state is in some doubt; see the notes after the results.", "structure": {"cell": {"a": 4.573, "c": 10.83}, "sites": [["Pb", "2d", "1/3", "2/3", 0.1746], ["Te", "1a", 0, 0, 0], ["I", "2d", "1/3", "2/3", 0.6524]], "relaxed_in": "r²SCAN+rVV10", "starting_structure": "a calculated one, made by putting other elements into a structure from the Materials Project or the Crystallography Open Database and relaxing it with the learned potential PET-OMat"}, "values": {"sites": {"Pb": {"Vzz_1e21_V_per_m2": 0.78, "asymmetry": 0.0}, "Te": {"Vzz_1e21_V_per_m2": 1.03, "asymmetry": 0.0}, "I": {"Vzz_1e21_V_per_m2": 0.8, "asymmetry": 0.0, "Vzz_axis": "along c", "isotope": "127I", "quadrupole_coupling_size_MHz": 13.3, "highest_NQR_line_MHz": 3.99}}}, "ground_state": {"method": "r²SCAN+rVV10", "program": "dft", "energy_above_hull_meV_per_atom": 8, "magnetic_order": "none"}, "notes_on_the_results": {"notes": ["By Löwdin's projections, I's p orbital along the axis of Vzz holds 1.76 electrons, and the two across it 1.74 each on average. These counts move charge from anions to cations, so they compare only between sites with like neighbours, and to about 0.03 electron. In our tests an imbalance of under 0.2 electron followed the gradient poorly.", "The remaining notes are on the crystal's structure and ground state.", "The crystal's relaxation moved far from the starting structure."]}, "run_times": {"this_property": ["r²SCAN+rVV10 single point with electric field gradients (5 atoms, 243 k-points): 11 s on 4 vCPUs (Intel Xeon).", "r²SCAN+rVV10 single point (5 atoms, 243 k-points): 12 s on 4 vCPUs (Intel Xeon).", "Together these used 92 vCPU-seconds."]}}